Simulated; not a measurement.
{"formula": "KV2O4(IO3)3", "space_group": "Ima2", "property": "relaxed structure and ground state", "method": {"name": "PBE0", "program": "dft", "in_general": "The crystal is relaxed with density functional theory in a plane-wave PAW code, using PBE0, a hybrid functional with a quarter of exact exchange, with spin. DFT starts from a learned potential's guess (PET-MAD or PET-OMat) where that lies near the starting structure, and from the starting structure too where the guess goes far. A few collinear magnetic orders are tried wherever a moment survives, and the relaxation keeps the starting symmetry unless such an order lowers it. All this is at 0 K, for perfectly ordered crystals, without zero-point energy, spin–orbit coupling, a Hubbard U or long-range dispersion forces. Here r²SCAN relaxes each crystal first and searches its magnetic orders. PBE0 then relaxes it again on a coarser k-mesh, and its energy is corrected to the usual mesh by the change that r²SCAN shows between the two. In HSE06, where we tested it, that leaves an error of about 2 meV per atom in an insulator, and up to 20 in a metal. Where both functionals give a crystal no moments and a gap of over 0.15 eV, and r²SCAN shows that the coarser mesh displaces its structure, that is corrected in the same way.", "caveats": ["Here k is in the reciprocal axes of the conventional cell. PBE0 is meant for wide gaps. In our tests, those that it put under 5 eV were 0.5 eV too wide on average, though ZnO's and AgCl's were a little too narrow."]}, "structure": {"cell": {"a": 13.723, "b": 10.453, "c": 8.216}, "sites": [["K", "4b", 0.25, 0.0964, 0.012], ["V", "8c", 0.1294, 0.0156, 0.4585], ["I", "4b", 0.25, 0.7181, 0.2041], ["I", "8c", 0.013, 0.2429, 0.2317], ["O", "4a", 0, 0, 0.4952], ["O", "4b", 0.25, 0.5188, 0.8778], ["O", "4b", 0.25, 0.6529, 0.4034], ["O", "8c", 0.0389, 0.1658, 0.9087], ["O", "8c", 0.103, 0.1125, 0.2585], ["O", "8c", 0.0972, 0.6585, 0.7888], ["O", "8c", 0.1491, 0.6215, 0.121], ["O", "8c", 0.1532, 0.1317, 0.5747]], "relaxed_in": "PBE0", "starting_structure": "a measured one from the Crystallography Open Database", "before_relaxation": {"space_group": "Ima2", "cell": {"a": 14.136, "b": 10.201, "c": 8.064}, "sites": [["K", "4b", 0.25, 0.1102, 0], ["V", "8c", 0.1285, 0.0163, 0.4576], ["I", "4b", 0.25, 0.7178, 0.2138], ["I", "8c", 0.0088, 0.2446, 0.2306], ["O", "4a", 0, 0, 0.5167], ["O", "4b", 0.25, 0.5158, 0.8722], ["O", "4b", 0.25, 0.6489, 0.4195], ["O", "8c", 0.0384, 0.1574, 0.9034], ["O", "8c", 0.0968, 0.111, 0.2551], ["O", "8c", 0.0973, 0.6564, 0.8021], ["O", "8c", 0.1522, 0.6196, 0.1287], ["O", "8c", 0.1542, 0.1411, 0.5747]]}}, "values": {"volume_Å3_per_atom": 15.51, "density_g_per_cm3": 4.11, "band_gap_eV": 3.66, "least_direct_gap_eV": 3.66, "magnetic_order": "none"}, "measured": ["Measured at an unlisted temperature: a = 14.136 Å, b = 10.201 Å and c = 8.064 Å (Sun et al., Journal of the American Chemical Society, 2011; COD 4105915). The relaxed volume is 1.4% larger. In the measured cell, the relaxed fractional coordinates put every atom within 0.19 Å of its measured place."], "notes_on_the_results": {"notes": ["Relaxed KV₂O₄(IO₃)₃: space group Ima2, 38 atoms in the primitive cell, 15.51 Å³ per atom, 4.11 g/cm³", "Neighbours: K has 8 O at 2.75 to 3.24 Å [2 more O at 3.85 Å]. V has 6 O (1 at 1.58, 4 at 1.81 to 1.98 and 1 at 2.33 Å) [VO₆ octahedron, uneven bonds, angles 78 to 101°]. I1 and I2 have 3 O at 1.77 to 1.85 Å [IO₃ trigonal pyramid]. O1 has 2 V at 1.81 Å (161° apart). O2 has 2 V at 1.82 Å (131° apart) and 1 K at 3.24 Å. O3 has 1 I at 1.77 Å and 1 K at 2.75 Å. O4 has 1 I at 1.78 Å and 1 K at 3.11 Å. O5 has 1 I at 1.85 Å, 1 V at 1.96 Å (I–O–V 127°) and 1 K at 2.86 Å. O6 has 1 I at 1.81 Å and 1 V at 2.33 Å (I–O–V 134°). O7 has 1 I at 1.85 Å and 1 V at 1.98 Å (I–O–V 139°). O8 has 1 V at 1.58 Å and 1 K at 3.18 Å. The shortest V–V distance is 3.31 Å.", "Formation energy: −1.137 eV per atom, from bcc K (space group Im-3m), bcc V (space group Im-3m), solid I₂ (space group Cmce) and O₂ molecules.", "Magnetism: no moments.", "r²SCAN had relaxed the crystal to 15.10 Å³ per atom.", "Band gap (PBE0): 3.66 eV, direct, at a point near k = (0.83, 0, 0). On this structure r²SCAN's gap is 1.95 eV, and direct. Here k is in the reciprocal axes of the conventional cell. PBE0 is meant for wide gaps. In our tests, those that it put under 5 eV were 0.5 eV too wide on average, though ZnO's and AgCl's were a little too narrow."]}, "run_times": {"this_calculation": ["The learned potential PET-OMat, first guess at the structure, which DFT may not use (38 atoms): 9 s on 4 vCPUs (Intel Xeon).", "r²SCAN single point, 3 runs (38 atoms): from 17 s (72 k-points) to 71 s (3×3×3 k-mesh, spin-polarised) on 16 vCPUs, summing to 2.3 min.", "r²SCAN single point (38 atoms, 16 k-points): 18 s on 4 vCPUs (AMD EPYC).", "r²SCAN relaxation (38 atoms, 3×3×3 k-mesh, 8 steps): 70 s on 16 vCPUs (Intel Xeon).", "PBE0 relaxation (38 atoms, 16 k-points, 9 steps): 3.0 min on 16 vCPUs (AMD EPYC).", "r²SCAN single point with band energies, 3 runs (38 atoms, 3×3×3 k-mesh): from 11 s (bands at 4 k-points) to 21 s (bands at 35 k-points) on 16 vCPUs (AMD EPYC), summing to 45 s.", "PBE0 single point with band energies (38 atoms, 3×3×3 k-mesh, bands at 2 k-points): 92 s on 32 vCPUs (AMD EPYC).", "Together these used 2.8 vCPU-hours."]}}